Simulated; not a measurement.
{"formula": "C2H4K2N2O5", "space_group": "P2_1/c", "property": "orbital make-up of the electronic states", "method": {"name": "r²SCAN+rVV10, with Löwdin's projections of the states", "program": "our DFT code", "known_error": "In our tests on 61 crystals, our DFT code and VASP agreed within 0.05 eV on a centre and 1 point on a share nine times in ten, but another choice of orbitals often changes a share by 10 to 60% of itself, and typically moves a centre by 0.1 eV, or by 0.3 for an early metal's d and 0.7 for a metal's p."}, "notes": ["Our DFT code projects the states on free atoms' orbitals, made orthogonal by Löwdin's method, and our own script averages over energy, so counts and shares are approximate.", "A shell's centre is the mean energy of the middle 80% of its filled states, over all its element's atoms, and its marks are the means around their 10% and 90% points. Its count includes its share of the bonds, so a formally empty shell has one too.", "What a shell has below the lowest energy that is counted, as in the 2s bands of N, O and F, is left out, so its count can be short.", "Energies are from the valence-band top, and states are counted down to −12 eV, or −17 for K 3p. A shell may have gaps between its marks, so its centre is a mean and needn't be a level. Weight in a distant band can pull a mark far out, and the centre too.", "The shares of the highest filled and the lowest empty state are means over any states that are degenerate with them. Those within 0.3 eV can differ, since a flatter band nearby can outweigh that state.", "The rest of the states lies in shells that aren't named, such as most elements' outer s, or in no orbital, as between the atoms. Most metals' empty p shells aren't projected on, so their neighbours' counts and shares take in part of that weight.", "The remaining notes are on the crystal's structure and ground state.", "The gap in r²SCAN+rVV10 is typically 20 to 30% too narrow, by our tests."], "structure": {"cell": {"a": 7.73, "b": 13.367, "c": 7.045, "beta": 109.96}, "sites": [["K", "4e", 0.1192, 0.0286, 0.3225], ["K", "4e", 0.1868, 0.7376, 0.22], ["C", "4e", 0.1841, 0.1896, 0.7397], ["C", "4e", 0.3493, 0.1236, 0.8556], ["O", "4e", 0.0381, 0.1482, 0.6319], ["O", "4e", 0.1916, 0.595, 0.5137], ["O", "4e", 0.2086, 0.2176, 0.2639], ["O", "4e", 0.2665, 0.5366, 0.2054], ["O", "4e", 0.4444, 0.6596, 0.0305], ["N", "4e", 0.2594, 0.5067, 0.5222], ["N", "4e", 0.2959, 0.0199, 0.8635], ["H", "4e", 0.4089, 0.1508, 1.0101], ["H", "4e", 0.4176, 0.6055, 0.1094], ["H", "4e", 0.4524, 0.1261, 0.7814], ["H", "4e", 0.4279, 0.1806, 0.3941]], "relaxed_in": "r²SCAN+rVV10", "starting_structure": "a measured one from the Crystallography Open Database"}, "values": {"filled_shells": {"K 3p": {"electrons_per_atom": 6.0, "centre_eV": -12.09, "lower_mark_eV": -12.3, "upper_mark_eV": -11.9}, "C 2p": {"electrons_per_atom": 2.3, "centre_eV": -6.39, "lower_mark_eV": -9.6, "upper_mark_eV": -3.0}, "O 2p": {"electrons_per_atom": 4.7, "centre_eV": -3.54, "lower_mark_eV": -7.8, "upper_mark_eV": -0.8}, "N 2p": {"electrons_per_atom": 2.6, "centre_eV": -5.5, "lower_mark_eV": -8.7, "upper_mark_eV": -0.4}, "H 1s": {"electrons_per_atom": 0.5, "centre_eV": -6.69, "lower_mark_eV": -9.0, "upper_mark_eV": -4.0}}, "shares_within_0.3_eV_of_the_valence_band_top_percent": {"O 2p": 69, "N 2p": 24, "C 2p": 2, "H 1s": 1, "the rest": 4}, "shares_within_0.3_eV_of_the_conduction_band_bottom_percent": {"N 2p": 64, "O 2p": 27, "H 1s": 2, "C 2p": 1, "the rest": 6}, "shares_of_the_highest_filled_state_percent": {"O 2p": 69, "N 2p": 25, "C 2p": 3, "H 1s": 1, "the rest": 3}, "shares_of_the_lowest_empty_state_percent": {"N 2p": 64, "O 2p": 26, "H 1s": 1, "C 2p": 1, "the rest": 8}}, "ground_state": {"method": "r²SCAN+rVV10", "program": "our DFT code", "energy_above_hull_meV_per_atom": 331, "magnetic_order": "none"}, "notes_on_the_results": {"notes": ["The highest energy at which K 3p holds most of the states is −11.80 eV, and the next band begins 1.50 eV above that."]}, "run_times": {"this_property": ["Our DFT code, r²SCAN+rVV10 single point with density of states (60 atoms, 48 k-points, 360-point k-mesh for the density of states): 3.0 min on 16 vCPUs (AMD EPYC)."]}}